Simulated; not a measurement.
{"formula": "Rh2SnBi", "space_group": "Pmc2_1", "property": "optical response and colour of a metal", "method": {"name": "r²SCAN", "program": "dft", "known_error": "In our tests on 21 metals, its reflectance near 633 nm missed the measured one by 4 percentage points in the median, but by 19 to 28 in copper, TiN and AuAl₂, and in an earlier test by 38 in VN."}, "notes": ["The spectrum is that of independent particles, without local fields or spin–orbit coupling. The free electrons' damping isn't calculated, but taken as 0.1 eV. The transitions between bands are smeared by 0.1 eV, and their lifetimes, which would smooth peaks and dips, are left out.", "A reflectance is a flat surface's at normal incidence, and the colour is that of its mirror reflection in daylight. They and ε are means over polarisations. The film is free-standing and has that mean ε, and the sunlight is AM1.5G. The sphere is far smaller than the wavelength, and a value for a range is a mean over photon energy.", "The lowest plasmon is taken as the first energy at which ε₁ rises through zero with an ε₂ under 2, or under 5 if that zero is sharp. The strongest peak of energy loss can lie far higher. Over 8 eV ε₁ often grazes zero, so the plasmon can be many eV wide, and another zero could have counted. Its energy hasn't been tested against measurement."], "values": {"unscreened_plasma_energy_of_free_electrons_eV": 3.43, "least_unscreened_plasma_energy_over_polarisations_eV": 2.5, "polarisation_of_plasmon_and_onset": "along a", "lowest_plasmon_eV": 15.87, "interband_onset_eV": null, "reflectance_percent": {"450 nm": 50, "550 nm": 53, "633 nm": 56, "650 nm": 57}, "permittivity_at_633_nm": {"ε1": 1.2, "ε2": 21}, "interband_ε2": {"0.5 eV": 17, "0.75 eV": 35, "1 eV": 44, "1.25 eV": 28, "1.5 eV": 26, "2 eV": 20, "3 eV": 14, "5 eV": 11}, "colour_CIELAB": {"L*": 78, "a*": 1, "b*": 4, "C*": 4}, "sunlight_absorbed_by_an_opaque_piece_percent": 45, "daylight_through_a_10_nm_film_percent": 24, "width_of_hyperbolic_range_eV": 0.0, "absorption_of_a_small_sphere_in_water_um2_per_um3": {"400 to 700 nm": 14, "700 to 1350 nm": 3.6}, "mean_interband_ε2_from_800_to_2500_nm": 32}, "structure": {"cell": {"a": 3.97, "b": 6.698, "c": 5.887}, "sites": [["Rh", "2a", 0, 0.0473, 0], ["Rh", "2b", 0.5, 0.4603, 0.0091], ["Sn", "2a", 0, 0.3423, 0.2957], ["Bi", "2b", 0.5, 0.1645, 0.7027]], "relaxed_in": "r²SCAN", "starting_structure": "a calculated one from the Open Quantum Materials Database"}, "ground_state": {"method": "r²SCAN", "program": "dft", "energy_above_hull_meV_per_atom": 0, "magnetic_order": "none"}, "notes_on_the_results": {"notes": ["The free electrons' plasma energy is 3.43 eV (4.6 along a, 2.8 along b and 2.5 along c). The plasmon is given for light polarised along a, where the crystal conducts best. That polarisation's ε₁ first rises through zero at 0.55 eV, but with an ε₂ of 36 that is too damped to count as a plasmon. The lowest zero that is sharp, or has little loss, is the plasmon at 15.87 eV.", "Up to 8 eV, the mean ε₂ of the transitions between bands has a local peak of 46 at 0.9 eV. For light polarised along a, the ε₂ of the transitions between bands is already over 1 at 0.3 eV, the lowest energy that is looked at, so no onset is given. A clear window, in which it stays under 1 just above the plasmon, is looked for only where the plasmon lies under 5 eV.", "At 633 nm, by axis, ε is −7.2 + 18i along a, −5.2 + 27i along b and 16 + 16i along c. Depending on the polarisation, it reflects 61% along a, 62% along b and 46% along c, a contrast of 16 points.", "The absorption of a small sphere of it in water has no strong, clear peak between 0.5 and 5 eV, but rises to 49 μm² per μm³ by 5 eV. The sphere's plasmon needs ε₁ near −3.5 and a small ε₂.", "From 0.95 eV to 3.10 eV, ε₁ is negative for one polarisation and positive for another, and that is the widest of several such stretches. But to count as hyperbolic it has to be larger in size than ε₂ in both, and no such range is 0.05 eV wide. Within that stretch it comes nearest at 1.28 eV, where ε is −22 + 36i along a, 17 + 33i along b and 17 + 14i along c."]}, "run_times": {"this_property": ["r²SCAN single point with independent-particle optics (8 atoms, 400 k-points, 200-point k-mesh for the optics, 130 bands, k·p interpolation between the k-points): 2.8 min on 4 vCPUs (Intel Xeon)."]}}